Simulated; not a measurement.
{"fragment": "CCCHCO", "formula": "C4HO", "face": "CoSi₂(111)", "about": "Part of a network of reactions for the thermal atomic layer deposition of CoSi2 on itself. The slab was cut from the crystal at rev-vdW-DF2's lattice (a = 5.349 Å), and is 10.7 Å thick, with its lowest 50% of atoms held and Si outermost. In rev-vdW-DF2 it had the lowest surface energy of 18 endings of 9 low-index faces that aren't polar, each in its smallest cell, at chemical potentials midway between those of the film's equilibria with its two neighbouring solids. In rev-vdW-DF2's tests of this slab with Cl, CO and an adatom, a finer k-mesh than the energies' moved an energy of adsorption by up to 0.02 eV (1.6%), a wider cell (where the site was the same) by 0.01 eV (1.2%), and more held layers by 0.09 eV (7.5%), where the percentages are of those energies' mean size.", "method": "Plane-wave PAW DFT. rev-vdW-DF2 made the structures and vibrations, from starts that learned potentials proposed, and r²SCAN+rVV10, optB88-vdW and RPBE are single points on those structures. optB88-vdW is close kin to rev-vdW-DF2, so their agreement shows little, and RPBE has no dispersion, so it binds large fragments too weakly. A star marks what is adsorbed. Each fragment is alone in its cell on a clean face, where a film that grows is crowded and rough. Energies are electronic, with no zero-point energy unless they say so. The slab is Co36Si72, with its lowest 54 atoms held, in a cell of 1.12 nm² by 27.5 Å, with a dipole correction. Its k-mesh is 2×2 shifted for structures and 3×3 shifted for energies, which are extrapolated from a Gaussian smearing of 0.2 eV. Each energy had a search for lower electronic states. rev-vdW-DF2's also tested for a magnet, and the other methods have spin only where it found one. Free molecules and solids were relaxed in rev-vdW-DF2 too, in cells and meshes of their own, and each method has one cutoff for them and the slab. Atoms count as bonded within 1.22 times the sum of their covalent radii plus 0.1 Å, and hollows of different stacking aren't told apart. Wavenumbers are with the slab held still, so by the reduced mass the stretch of a bond to one of its atoms is too low, by up to about half where that atom is much the lighter.", "search": "The learned potential PET-MAD relaxed 112 starts, which were made by docking it at random sites. It then tried 96 changes to the lowest. Another learned potential relaxed 144 more starts. DFT relaxed 4 of the proposed structures.", "known_errors": ["Against 9 binding energies of H, O and small molecules on Ru, Rh and Ir, derived from measurements, the mean absolute error was 0.33 eV (29% of the mean size) in rev-vdW-DF2, 0.49 (43%) in r²SCAN+rVV10, 0.33 (29%) in optB88-vdW and 0.29 (25%) in RPBE. In rev-vdW-DF2, all of them were too strong. RPBE's error is mostly that of NH₃ and two alkanes, which it binds too weakly or not at all. In rev-vdW-DF2, 7 differences between them of over 0.2 eV (0.61 on average) were 25% off, and 100% had the right sign. So rev-vdW-DF2 missed our pass mark (0.2 eV and 25%, with differences under 50% off and 85% right in sign). Trends between faces are barely tested. No measured case had a halogen, a precursor or a large ligand, or was on Mo or a compound.", "A random 75 early fragments were searched again, about three times as hard and from another seed. In rev-vdW-DF2 that found a state over 0.1 eV lower (3% of a mean formation energy) in 6 of them, by at most 0.8 eV. The larger ones among them had had about 50 to 65 starts on PET-MAD, where later ones have 112."], "first_starts_that_became_something_else_on_PET-MAD": {"CHCC* + CO*": 1}, "formation_energy_eV": {"reaction": "4 CH4(g) + H2O(g) → CCCHCO* + 8.5 H2(g)", "rev-vdW-DF2": 6.56, "r²SCAN+rVV10": 7.19, "optB88-vdW": 6.5, "RPBE": 7.92, "range": "1.42 eV, 20% of their mean size (0.69 eV without RPBE)", "signs": "agree"}, "in_rev-vdW-DF2": {"bonded": "C to 1 Co and 1 Si; C to 1 Co; O to 1 Si", "bonds_to_the_slab_Å": {"C1–Si(s)": [1.86], "C1–Co(s)": [2.04], "C5–Co(s)": [1.93], "O6–Si(s)": [1.79]}, "own_bonds_Å": {"C1–C2": 1.27, "C2–C3": 1.37, "C3–H4": 1.09, "C3–C5": 1.43, "C5–O6": 1.34}, "bader_charge_e": -1.79, "bader_charges_e": {"C1": -0.71, "C2": -0.31, "C3": 0.04, "H4": 0.08, "C5": 0.38, "O6": -1.27}, "work_function_eV": {"clean": 5.15, "with_it": 4.97}, "d_band_centre_of_the_bonded_atoms_when_clean_eV": -1.26, "largest_move_of_a_slab_atom_Å": 0.17, "poses_and_their_eV_above_it_on_the_structures_mesh": [["C to 1 Co and 1 Si; C to 1 Co; O to 1 Si", 0.0], ["C to 1 Co and 1 Si (×2); C to 1 Si; O to 1 Si", 0.14], ["C to 1 Co and 1 Si (×3); O to 1 Si", 0.26]], "structure_Å": "C1 0.00 0.00 1.20; C2 -0.20 1.03 1.92; C3 -0.45 2.32 2.32; H4 -0.32 2.65 3.36; C5 -0.74 3.29 1.32; O6 -0.82 4.57 1.70; Co(s) 1.06 -0.03 -0.55; Si(s) -0.96 -1.17 0.11; Co(s) -0.85 3.13 -0.60; Si(s) -0.89 5.42 0.12"}, "run_times": ["a search for a fragment's poses with the learned potential PET-MAD (114 atoms): 1,306 s on 16 vCPUs (AMD EPYC).", "relaxations with a learned potential, and not DFT (114 atoms): 16 s on one shared H100.", "rev-vdW-DF2 relaxation of a slab, 5 runs (108 to 114 atoms): 32 to 223 s each on 16 vCPUs (AMD EPYC).", "rev-vdW-DF2 single point on a slab, with a search for lower electronic states, 3 runs (108 to 114 atoms): 19 to 459 s each on 16 vCPUs (AMD EPYC).", "r²SCAN+rVV10 single point on a slab, with a search for lower electronic states, 2 runs (108 to 114 atoms): 115 to 286 s each on 16 vCPUs (AMD EPYC).", "optB88-vdW single point on a slab, with a search for lower electronic states, 2 runs (108 to 114 atoms): 45 to 121 s each on 16 vCPUs (AMD EPYC).", "RPBE single point on a slab, with a search for lower electronic states, 2 runs (108 to 114 atoms): 34 to 67 s each on 16 vCPUs (AMD EPYC).", "rev-vdW-DF2 force constants of an adsorbate by finite differences in the DFT code (114 atoms): 955 s on 16 vCPUs (AMD EPYC)."]}